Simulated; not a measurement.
{"material": "A free film of rutile (P4₂/mnm) TiO2 with (101) faces, 6 layers of cations thick, in a 2×1 cell, at its crystal's own lattice, with 2 × (O replaced by 2 F) on each face of the cell", "series": ["A free film of rutile (P4₂/mnm) TiO2 with (101) faces, 6 layers of cations thick, in a 2×1 cell, at its crystal's own lattice, with both faces ended alike. What changes is the ending.", "A free film of rutile (P4₂/mnm) TiO2 with (101) faces, 6 layers of cations thick, in a 2×1 cell, at its crystal's own lattice, with n × (O replaced by 2 F) on each face of the cell. What changes is the number n.", "A free film of a compound in the phase rutile (P4₂/mnm) with (101) faces, 6 layers of cations thick, in a 2×1 cell, at its crystal's own lattice, with 2 × (O replaced by 2 F) on each face of the cell. What changes is the compound."], "method": "Plane-wave PAW DFT in VASP 6.6.1, with static nuclei and a 600 eV cutoff, on a neutral periodic film of Ti24O44F8 with 14 Å of vacuum and a dipole correction. It was cut from the crystal's r²SCAN+rVV10 structure (indexed on a cell of 4.584, 4.584 and 2.951 Å at 90.0°, 90.0° and 90.0°), with a face of 9.168 × 5.451 Å at 90.0°. Energies are on a 1×2 k-mesh that is shifted off Γ. Levels are on a 2×2 one with Γ, which can miss a band's edge, and so are HSE06's energies, as differences from r²SCAN+rVV10's. One-shot HSE06 is HSE06's energy and levels on r²SCAN+rVV10's orbitals, without self-consistency. There is no vibrational energy, substrate or electrode. The learned potential PET-MAD, with an electrostatic term of ours, relaxed 692 arrangements of a face on 2 cuts of the crystal, with the inside held, and then 64 whole films. It also relaxed 3 starts made from the forms that like films take at another thickness or strain, in a smaller cell or in a like compound. With steps from PET-MAD, r²SCAN+rVV10 relaxed 4 structures, and this is the lowest that keeps the phase. The others ended +0.02, +0.05 and +0.10 eV from it. No larger cell was searched, and no other phase unless this film or a like one fell into it. Its cations were cut only as they can be in the face's smallest cell. Every atom was free, with no symmetry. The other functionals' values are single points on that structure and on its crystal's. By our own marks, a film keeps its phase if at most a twentieth of its middle layers' bonds break, as few are new, and as vectors they lie within 0.35 Å of the crystal's on average. A bond that moves by over 1.2 Å counts as broken.", "known_errors": ["We have no measured energy for this sort of ending.", "The crystals' ionisation energies in HSE06, one-shot or self-consistent, against 9 from photoemission on oxides and GaN: 7% off on average (our mark is 10%), and 3 are too large in size; the changes between them are 71% off (mark 50%), and 24 of 27 go the right way. This missed our marks.", "A search with twice the effort, from another seed, found a lower form, by over 0.02 J/m², in 3 of 34 films with an ending or moved ions that keep their phase. The largest gain was 0.09 J/m², or 8% of their mean surface energy.", "The records give the forms so found, but a film with no such start may have missed as much.", "In PBEsol, Quantum ESPRESSO's energies for each area differ from VASP's by 1.1% on average, in 82 of our bare films.", "On average over the 83 of our bare TiO2 films that had both, one-shot HSE06 differs from self-consistent HSE06 by 1.2% in the energy for each area, -0.04 eV (-0.4%) in the ionisation energy and +0.40 eV (+10.1%) in the gap.", "All these functionals put the anatase, brookite and α-PbO₂-type crystals under rutile, but calorimetry has the first two 27 and 7 meV per cation over it (Ranade et al., 2002), so comparisons of TiO2's phases are biased against rutile."], "thickness_at_the_crystal's_density_nm": 1.49, "r²SCAN+rVV10_phase": "Of the 72 bonds that its middle has as cut, it has broken 0, and it has made 0 new. As vectors they lie 0.08 Å from the crystal's. The coordination there is 5.9. So it keeps its phase.", "energies": {"about": "The film's energy over that of its crystal and the gases, for the area of its two faces, so it's their mean. The cell takes up 8 HF and gives off 4 H2O, as free molecules at 0 K.", "surface_energy_J_per_m2": {"r²SCAN+rVV10": 0.096, "r²SCAN": -0.085, "PBEsol": -0.054, "LDA": 0.025, "one-shot HSE06": -0.1}, "the_compound's_usual_phase": "rutile (P4₂/mnm)", "the_film's_energy_over_that_phase's_crystal_and_the_gases_meV_per_cation": {"r²SCAN+rVV10": 24.9, "r²SCAN": -22.2, "PBEsol": -13.9, "LDA": 6.4, "one-shot HSE06": -26.0}, "coverage": "4.00 × (O replaced by 2 F) per nm²", "energy_of_the_change_from_the_bare_film_eV": {"for": "each (O replaced by 2 F)", "r²SCAN+rVV10": -2.132, "r²SCAN": -2.065, "PBEsol": -1.844, "LDA": -2.089, "one-shot HSE06": -1.878, "methods_agree_on_the_sign": "yes"}}, "r²SCAN+rVV10_stress": {"about": "The film's stress beyond its crystal's, as the mean of its two faces. It's positive where a face would shrink, and x is along the cell's first axis.", "surface_stress_N_per_m": {"xx": -0.32, "yy": 0.28, "xy": -0.01}}, "levels_eV": {"the_top's_vacuum_over_the_bottom's": {"r²SCAN+rVV10": 0.0, "r²SCAN": 0.0, "PBEsol": 0.0, "LDA": 0.0}, "about_the_edges": "Against the vacuum beside each face. The film's own edges are its last filled and first empty levels, wherever in the film they lie. The crystal's edges are those of the bulk, placed by the mean potential at the middle layers' cations, so they leave out surface states and confinement.", "the_film's_own_edges": {"r²SCAN+rVV10": {"top": {"ionisation_energy": 8.26, "electron_affinity": 5.83}, "bottom": {"ionisation_energy": 8.26, "electron_affinity": 5.83}, "gap": 2.43}, "one-shot HSE06": {"top": {"ionisation_energy": 8.96, "electron_affinity": 4.93}, "bottom": {"ionisation_energy": 8.96, "electron_affinity": 4.93}, "gap": 4.03}}, "the_crystal's_edges": {"r²SCAN+rVV10": {"top": {"ionisation_energy": 8.18, "electron_affinity": 5.98}, "bottom": {"ionisation_energy": 8.18, "electron_affinity": 5.98}, "gap": 2.2}, "one-shot HSE06": {"top": {"ionisation_energy": 8.87, "electron_affinity": 5.06}, "bottom": {"ionisation_energy": 8.87, "electron_affinity": 5.06}, "gap": 3.81}}, "change_in_the_crystal's_ionisation_energy_from_the_bare_film_as_the_faces'_mean": {"r²SCAN+rVV10": 1.29, "one-shot HSE06": 1.29, "methods_agree_on_the_sign": "yes"}}, "r²SCAN+rVV10_structure": {"about": "Coordinations are Hoppe's effective ones, with their weighted bond lengths. An anion's charge is Bader's, with its hydrogens'. A face's anions are those down to 1.2 Å under its outer layer of cations.", "space_group_within_0.05_A": "P1", "its_cut_leaves_two_like_faces": true, "the_crystal": {"coordination": 6.0, "bond_A": 1.954, "bader_charge_e": 2.37, "anions": ["8 O on 3 cations at 1.95 Å, -1.18 e"]}, "layers_of_cations_from_the_top": {"coordination": [4.7, 5.7, 5.9, 5.9, 5.7, 4.7], "bond_A": [1.878, 1.944, 1.953, 1.953, 1.944, 1.878], "bader_charge_e": [2.35, 2.36, 2.37, 2.37, 2.36, 2.35]}, "spacings_between_them_A": [2.457, 2.519, 2.452, 2.518, 2.457], "their_changes_from_the_crystal's_percent": [-1.0, 1.5, -1.2, 1.5, -1.0], "each_face's_anions_and_any_foreign_ones_inside": {"top": ["2 F on 1 cation at 1.76 Å, -0.61 e", "2 F on 2 cations at 1.99 Å, -0.73 e", "2 O on 2 cations at 1.81 Å, -1.04 e", "4 O on 3 cations at 1.97 Å, -1.19 e"], "bottom": ["2 F on 1 cation at 1.76 Å, -0.61 e", "2 F on 2 cations at 1.99 Å, -0.73 e", "2 O on 2 cations at 1.81 Å, -1.04 e", "4 O on 3 cations at 1.97 Å, -1.19 e"]}, "cell_A": [[9.168, 0.0, 0.0], [0.0, 5.451, 0.0], [0.0, 0.0, 29.7]], "fractional_positions": {"F": "0.9013 0.8890 0.7646; 0.3587 0.4199 0.7644; 0.6109 0.1974 0.7327; 0.1519 0.7172 0.7296; 0.9025 0.1746 0.2704; 0.3613 0.6943 0.2672; 0.1091 0.4717 0.2356; 0.6519 0.0034 0.2354", "O": "0.6379 0.6954 0.7318; 0.1009 0.2173 0.7318; 0.3521 0.1445 0.6854; 0.8457 0.1431 0.6843; 0.9016 0.6369 0.6842; 0.4000 0.6531 0.6823; 0.0973 0.9236 0.6512; 0.1566 0.4225 0.6502; 0.6492 0.4201 0.6500; 0.6006 0.9176 0.6492; 0.9048 0.3512 0.6003; 0.8498 0.8480 0.5998; 0.3465 0.8514 0.5995; 0.4024 0.3445 0.5994; 0.1529 0.1305 0.5678; 0.6549 0.1275 0.5673; 0.0982 0.6305 0.5673; 0.5967 0.6270 0.5671; 0.9030 0.0575 0.5166; 0.3489 0.5588 0.5166; 0.8483 0.5566 0.5162; 0.4029 0.0582 0.5161; 0.0987 0.3334 0.4838; 0.1529 0.8340 0.4836; 0.6533 0.8338 0.4835; 0.5989 0.3339 0.4833; 0.3471 0.2642 0.4328; 0.8482 0.2621 0.4325; 0.4054 0.7635 0.4325; 0.9027 0.7621 0.4324; 0.1522 0.5473 0.4007; 0.0961 0.0410 0.4005; 0.5999 0.0426 0.4000; 0.6547 0.5403 0.3995; 0.3508 0.9740 0.3508; 0.3995 0.4714 0.3499; 0.9072 0.4698 0.3498; 0.8478 0.9672 0.3488; 0.1504 0.2388 0.3176; 0.6521 0.2546 0.3157; 0.5961 0.7480 0.3155; 0.1028 0.7474 0.3147; 0.8514 0.6741 0.2682; 0.3883 0.1960 0.2681", "Ti": "0.2526 0.4113 0.7149; 0.9931 0.9585 0.7140; 0.7374 0.4575 0.7032; 0.5181 0.9161 0.7030; 0.0082 0.6351 0.6286; 0.2449 0.1339 0.6284; 0.4827 0.6267 0.6236; 0.7676 0.1297 0.6236; 0.2464 0.8534 0.5417; 0.5058 0.3393 0.5412; 0.0051 0.3526 0.5411; 0.7456 0.8391 0.5409; 0.2567 0.5489 0.4600; 0.9947 0.0421 0.4596; 0.4979 0.0499 0.4575; 0.7542 0.5426 0.4575; 0.2318 0.2654 0.3767; 0.5161 0.7598 0.3758; 0.9979 0.7589 0.3723; 0.7614 0.2556 0.3709; 0.2681 0.9756 0.2969; 0.4879 0.4332 0.2966; 0.7440 0.9329 0.2860; 0.0034 0.4806 0.2852"}}, "run_times": ["a crystal's r²SCAN+rVV10 relaxation in VASP, with steps from PET-MAD (6 atoms): 218 s on 8 vCPUs (AMD EPYC).", "a search of the faces with the learned potential PET-MAD, 6 runs (36 to 76 atoms): 159 to 365 s each on 16 vCPUs (AMD EPYC, Intel Xeon).", "a film's r²SCAN+rVV10 relaxation in VASP, with steps from PET-MAD, 8 runs (36 to 76 atoms): 621 to 2,158 s each on 16 vCPUs (AMD EPYC, Intel Xeon).", "relaxations with the learned potential PET-MAD, 5 runs (36 to 76 atoms): 23 to 65 s each on 8 vCPUs (AMD EPYC, Intel Xeon).", "a film's single points in VASP, in r²SCAN+rVV10, r²SCAN, PBEsol and the LDA, with Bader's charges by critic2, 2 runs (36 to 76 atoms): 928 to 2,246 s each on 16 vCPUs (AMD EPYC).", "a film's one-shot HSE06 single point in VASP, after one in r²SCAN+rVV10 (76 atoms): 2,325 s on 32 vCPUs (Intel Xeon).", "a crystal's single points in VASP, in r²SCAN+rVV10, r²SCAN, PBEsol and the LDA, with Bader's charges by critic2, 3 runs (6 to 12 atoms): 161 to 269 s each on 8 vCPUs (AMD EPYC).", "a crystal's one-shot HSE06 single point in VASP, after one in r²SCAN+rVV10, 3 runs (6 to 12 atoms): 209 to 368 s each on 8 vCPUs (AMD EPYC).", "a film's one-shot HSE06 single point in VASP, after one in r²SCAN+rVV10 (36 atoms): 725 s on 16 vCPUs (AMD EPYC).", "a film's HSE06 single point in VASP, after one in r²SCAN+rVV10 (36 atoms): 5,758 s on 32 vCPUs (Intel Xeon).", "a crystal's HSE06 single point in VASP, after one in r²SCAN+rVV10 (6 atoms): 2,402 s on 16 vCPUs (AMD EPYC).", "a molecule's r²SCAN+rVV10 relaxation in VASP, and its single points in the other functionals, 2 runs (2 to 3 atoms): 457 to 496 s each on 16 vCPUs (AMD EPYC)."]}